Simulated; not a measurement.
{"formula": "Ti3Nb3Sn2", "space_group": "Pmm2", "property": "orbital make-up of the electronic states", "method": {"name": "r²SCAN, with Löwdin's projections of the states", "program": "our DFT code", "known_error": "In our tests on 61 crystals, our DFT code and VASP agreed within 0.05 eV on a centre and 1 point on a share nine times in ten, but another choice of orbitals often changes a share by 10 to 60% of itself, and typically moves a centre by 0.1 eV, or by 0.3 for an early metal's d and 0.7 for a metal's p."}, "notes": ["Our DFT code projects the states on free atoms' orbitals, made orthogonal by Löwdin's method, and our own script averages over energy, so counts and shares are approximate.", "A shell's centre is the mean energy of the middle 80% of its filled states, over all its element's atoms, and its marks are the means around their 10% and 90% points. Its count includes its share of the bonds, so a formally empty shell has one too.", "Energies are from the Fermi level, and states are counted down to −17 eV. A shell may have gaps between its marks, so its centre is a mean and needn't be a level. Weight in a distant band can pull a mark far out, and the centre too.", "Densities of states are of both spins, and are converged to about 5%, except beside narrow peaks and in dips. Those at the Fermi level are averaged over about 0.1 eV, so beside a steep edge they take in its tail.", "The rest of the states lies in shells that aren't named, such as most elements' outer s, or in no orbital, as between the atoms. Most metals' empty p shells aren't projected on, so their neighbours' counts and shares take in part of that weight.", "These states are calculated without spin–orbit coupling, which would split Sn 5p.", "The remaining notes are on the crystal's structure and ground state.", "r²SCAN can give a metal moments that are too large, or that the real one lacks, and can choose the wrong order."], "values": {"filled_shells": {"Ti 3d": {"electrons_per_atom": 2.9, "centre_eV": -1.32, "lower_mark_eV": -3.4, "upper_mark_eV": -0.2}, "Nb 4d": {"electrons_per_atom": 4.4, "centre_eV": -1.79, "lower_mark_eV": -4.2, "upper_mark_eV": -0.3}, "Sn 5s": {"electrons_per_atom": 1.3, "centre_eV": -8.34, "lower_mark_eV": -9.0, "upper_mark_eV": -5.9}, "Sn 5p": {"electrons_per_atom": 3.1, "centre_eV": -3.14, "lower_mark_eV": -4.7, "upper_mark_eV": -1.2}}, "states_at_the_fermi_level_per_eV_per_atom": 1.1, "mean_states_per_eV_per_atom_in_ranges_from_the_fermi_level": {"−1.5 to 0 eV": 1.08, "−0.3 to 0 eV": 1.17, "0 to 0.3 eV": 0.87, "0 to 1.5 eV": 0.74}, "shares_at_the_fermi_level_percent": {"Ti 3d": 46, "Nb 4d": 40, "Sn 5p": 5, "Sn 5s": 1, "the rest": 8}, "states_at_the_fermi_level_per_eV_per_atom_of_its_element": {"Ti 3d": 1.34, "Nb 4d": 1.19, "Sn 5s": 0.022, "Sn 5p": 0.24}}, "structure": {"cell": {"a": 5.25, "b": 5.306, "c": 5.288}, "sites": [["Ti", "1a", 0, 0, 0], ["Ti", "2h", 0.5, 0.25, 0.2566], ["Nb", "1a", 0, 0, 0.5005], ["Nb", "2f", 0.2471, 0.5, 0.7405], ["Sn", "1b", 0, 0.5, 0.2425], ["Sn", "1c", 0.5, 0, 0.7539]], "relaxed_in": "r²SCAN", "starting_structure": "a calculated one from the Open Quantum Materials Database"}, "ground_state": {"method": "r²SCAN", "program": "our DFT code", "energy_above_hull_meV_per_atom": 56, "magnetic_order": "ferromagnetic"}, "notes_on_the_results": {"notes": ["Within 1.5 eV of the Fermi level the density of states, per eV and atom and averaged over about 0.1 eV, is highest (1.26) at the lower end of that range. Within 1.5 eV of the Fermi level it is lowest (0.56) at +1.05 eV.", "The remaining notes are on the crystal's structure and ground state.", "Another structure of this formula, one from the Materials Project in space group R32, lies 12 meV per atom below the crystal."]}, "run_times": {"this_property": ["Our DFT code, r²SCAN single point with density of states (8 atoms, 7×7×7 k-mesh, 13×13×13 k-mesh for the density of states, spin-polarised): 3.2 min on 16 vCPUs (Intel Xeon)."]}}